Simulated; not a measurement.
{"formula": "HfRu", "space_group": "Pm-3m", "property": "relaxed structure and ground state", "method": {"name": "vdW-DF2", "program": "VASP 6.6.1", "in_general": "The crystal is relaxed with density functional theory in VASP, a plane-wave PAW code, using vdW-DF2, a nonlocal van der Waals functional, with spin. DFT starts from a learned potential's guess (PET-MAD or PET-OMat) where that lies near the starting structure, and from the starting structure too where the guess goes far. A few collinear magnetic orders are tried wherever a moment survives, and the relaxation keeps the starting symmetry unless such an order lowers it. All this is at 0 K, for perfectly ordered crystals, without zero-point energy, spin–orbit coupling or a Hubbard U. VASP gives the energies, forces and stresses, and our own optimiser moves the atoms and the cell, with the stress corrected for the finite cutoff."}, "structure": {"cell": {"a": 3.311}, "sites": [["Hf", "1a", 0, 0, 0], ["Ru", "1b", 0.5, 0.5, 0.5]], "relaxed_in": "vdW-DF2", "starting_structure": "a measured one from the Crystallography Open Database", "before_relaxation": {"space_group": "Pm-3m", "cell": {"a": 3.233}, "sites": [["Hf", "1a", 0, 0, 0], ["Ru", "1b", 0.5, 0.5, 0.5]]}}, "values": {"volume_Å3_per_atom": 18.14, "density_g_per_cm3": 12.79, "formation_energy_eV_per_atom": -0.814, "band_gap_eV": 0.0, "magnetic_order": "none"}, "measured": ["Measured at an unlisted temperature: a = 3.233 Å (Moscow university chemistry bulletin 27, 96, 1972; COD 1538250). The relaxed volume is 7.4% larger."], "notes_on_the_results": {"notes": ["Relaxed HfRu: space group Pm-3m, 2 atoms in the primitive cell, 18.14 Å³ per atom, 12.79 g/cm³", "Neighbours: Hf has 8 Ru at 2.87 Å and 6 Hf at 3.31 Å. Ru has 8 Hf at 2.87 Å and 6 Ru at 3.31 Å.", "Formation energy: −0.814 eV per atom, from hcp Hf (space group P6_3/mmc) and hcp Ru (space group P6_3/mmc).", "Magnetism: no moments. No lower state came from starting with parallel spins.", "Band gap (vdW-DF2): none, so it is a metal. Its electrons could fill whole bands, but these overlap the next by at least 1.40 eV. The density of states at the Fermi level, averaged over about 0.1 eV, is 0.23 per eV per atom."]}, "run_times": {"this_calculation": ["VASP, vdW-DF2 single point, 3 runs (2 atoms, light settings): from 7 s (1,024 k-points) to 19 s (128 k-points, spin-polarised) on 16 vCPUs, summing to 37 s.", "The learned potential PET-OMat, finite-difference Hessian to precondition DFT's relaxation, 2 runs (2 atoms): 8 to 11 s each on 4 vCPUs (Intel Xeon).", "VASP, vdW-DF2 relaxation, 2 runs (2 atoms, 3 steps): 28 s (1,372 k-points) and 56 s (3,456 k-points) on 16 vCPUs.", "VASP, vdW-DF2 single point with band energies (2 atoms, 1,372 k-points, bands at 118 k-points): 25 s on 16 vCPUs (AMD EPYC).", "Together these used 40 vCPU-minutes."]}}